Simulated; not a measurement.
{"formula": "K2GdCl5", "space_group": "Pnma", "property": "orbital make-up of the electronic states", "method": {"name": "r²SCAN+rVV10, with Löwdin's projections of the states", "program": "our DFT code", "known_error": "In our tests on 61 crystals, our DFT code and VASP agreed within 0.05 eV on a centre and 1 point on a share nine times in ten, but another choice of orbitals often changes a share by 10 to 60% of itself, and typically moves a centre by 0.1 eV, or by 0.3 for an early metal's d and 0.7 for a metal's p."}, "notes": ["Our DFT code projects the states on free atoms' orbitals, made orthogonal by Löwdin's method, and our own script averages over energy, so counts and shares are approximate.", "A shell's centre is the mean energy of the middle 80% of its filled states, over all its element's atoms, and its marks are the means around their 10% and 90% points. Its count includes its share of the bonds, so a formally empty shell has one too.", "r²SCAN puts Gd's filled 4f states about 3 eV too high, and its empty ones too low.", "Energies are from the valence-band top, and states are counted down to −12 eV, or −17 for K 3p, Gd 5d and Cl 3p. A shell may have gaps between its marks, so its centre is a mean and needn't be a level. Weight in a distant band can pull a mark far out, and the centre too.", "The shares of the highest filled and the lowest empty state are means over any states that are degenerate with them. Those within 0.3 eV can differ, since a flatter band nearby can outweigh that state.", "The rest of the states lies in shells that aren't named, such as most elements' outer s, or in no orbital, as between the atoms. Most metals' empty p shells aren't projected on, so their neighbours' counts and shares take in part of that weight.", "The d shell of Gd is wide enough to take in part of the neighbours' states, so its weight in the filled states can be too high.", "These states are calculated without spin–orbit coupling, which would split Gd 4f.", "The remaining notes are on the crystal's structure and ground state.", "The gap of a halide in r²SCAN+rVV10 is typically 25 to 35% too narrow, by our tests.", "r²SCAN+rVV10 can choose the wrong magnetic order, or give one to a crystal that really has none."], "caution": "The crystal's structure or ground state is in some doubt; see the notes after the results.", "values": {"filled_shells": {"K 3p": {"electrons_per_atom": 6.0, "centre_eV": -10.94, "lower_mark_eV": -11.0, "upper_mark_eV": -10.9}, "Gd 5d": {"electrons_per_atom": 1.6, "centre_eV": null, "lower_mark_eV": null, "upper_mark_eV": -0.8}, "Gd 4f": {"electrons_per_atom": 7.1, "centre_eV": -3.13, "lower_mark_eV": -3.2, "upper_mark_eV": -3.0}, "Cl 3p": {"electrons_per_atom": 5.6, "centre_eV": -1.11, "lower_mark_eV": -2.3, "upper_mark_eV": -0.2}}, "shares_within_0.3_eV_of_the_valence_band_top_percent": {"Cl 3p": 98, "Gd 5d": 1, "the rest": 1}, "shares_within_0.3_eV_of_the_conduction_band_bottom_percent": {"Gd 4f": 98, "Cl 3p": 1, "the rest": 1}, "shares_of_the_highest_filled_state_percent": {"Cl 3p": 98, "Gd 4f": 1, "the rest": 1}, "shares_of_the_lowest_empty_state_percent": {"Gd 4f": 98, "the rest": 1}, "other_spins_edge_below_the_valence_band_top_eV": 0.02, "other_spins_edge_above_the_conduction_band_bottom_eV": 1.16, "top_and_bottom_have_opposite_spins": true}, "structure": {"cell": {"a": 12.466, "b": 8.58, "c": 7.841}, "sites": [["K", "8d", 0.1711, 0.0064, 0.0586], ["Gd", "4c", 0.006, 0.25, 0.5768], ["Cl", "4c", 0.0077, 0.25, 0.9251], ["Cl", "4c", 0.1821, 0.25, 0.3774], ["Cl", "4c", 0.295, 0.25, 0.8406], ["Cl", "8d", 0.0746, 0.5444, 0.6686]], "relaxed_in": "r²SCAN+rVV10", "starting_structure": "a calculated one from the Materials Project"}, "ground_state": {"method": "r²SCAN+rVV10", "program": "our DFT code", "energy_above_hull_meV_per_atom": 0, "magnetic_order": "ferromagnetic", "kind_of_order_is_decided_in_this_method": false}, "notes_on_the_results": {"notes": ["Part of Gd 5d lies far down, among the s bands, which pull its lower mark down to −13.3 eV, and can pull its centre too, which comes out at −3.44 eV, so neither is given as a value.", "The highest energy at which K 3p holds most of the states is −10.78 eV, and the next band begins 7.55 eV above that.", "The remaining notes are on the crystal's structure and ground state.", "The magnetic order is undecided, since the lowest states are too close to rank with confidence."]}, "run_times": {"this_property": ["Our DFT code, r²SCAN+rVV10 single point with density of states (32 atoms, 36 k-points, 245-point k-mesh for the density of states, spin-polarised): 5.9 min on 16 vCPUs (Intel Xeon)."]}}